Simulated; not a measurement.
{"formula": "C6H14F2MoN2O4", "space_group": "C2/c", "property": "orbital make-up of the electronic states", "method": {"name": "r²SCAN+rVV10, with Löwdin's projections of the states", "program": "our DFT code", "known_error": "In our tests on 61 crystals, our DFT code and VASP agreed within 0.05 eV on a centre and 1 point on a share nine times in ten, but another choice of orbitals often changes a share by 10 to 60% of itself, and typically moves a centre by 0.1 eV, or by 0.3 for an early metal's d and 0.7 for a metal's p."}, "notes": ["Our DFT code projects the states on free atoms' orbitals, made orthogonal by Löwdin's method, and our own script averages over energy, so counts and shares are approximate.", "A shell's centre is the mean energy of the middle 80% of its filled states, over all its element's atoms, and its marks are the means around their 10% and 90% points. Its count includes its share of the bonds, so a formally empty shell has one too.", "What a shell has below the lowest energy that is counted, as in the 2s bands of N, O and F, is left out, so its count can be short.", "Energies are from the valence-band top, and states are counted down to −12 eV. A shell may have gaps between its marks, so its centre is a mean and needn't be a level. Weight in a distant band can pull a mark far out, and the centre too.", "The shares of the highest filled and the lowest empty state are means over any states that are degenerate with them. Those within 0.3 eV can differ, since a flatter band nearby can outweigh that state.", "The rest of the states lies in shells that aren't named, such as most elements' outer s, or in no orbital, as between the atoms. Most metals' empty p shells aren't projected on, so their neighbours' counts and shares take in part of that weight.", "The remaining notes are on the crystal's structure and ground state.", "In a crystal of molecules, the gap in r²SCAN+rVV10 was typically 35 to 45% narrower than by G₀W₀ in our tests."], "structure": {"cell": {"a": 12.026, "b": 7.845, "c": 11.356, "beta": 100.54}, "sites": [["N", "8f", 0.1314, 0.0902, 0.0301], ["H", "8f", 0.076, 0.3371, 0.0169], ["H", "8f", 0.1245, 0.2148, 0.1916], ["H", "8f", 0.0919, 0.0075, 0.6887], ["H", "8f", 0.1503, 0.1728, 0.5318], ["H", "8f", 0.1005, 0.0834, 0.3882], ["H", "8f", 0.2336, 0.0609, 0.1989], ["H", "8f", 0.255, 0.4376, 0.5442], ["Mo", "4e", 0, 0.5473, 0.25], ["C", "8f", 0.0955, 0.2258, 0.9661], ["C", "8f", 0.1461, 0.0902, 0.1601], ["C", "8f", 0.1586, 0.0665, 0.4726], ["O", "8f", 0.0814, 0.4145, 0.3487], ["O", "8f", 0.0834, 0.2289, 0.8537], ["F", "8f", 0.1092, 0.3981, 0.654]], "relaxed_in": "r²SCAN+rVV10", "starting_structure": "a measured one from the Crystallography Open Database"}, "values": {"filled_shells": {"N 2p": {"electrons_per_atom": 2.8, "centre_eV": -3.95, "lower_mark_eV": -7.1, "upper_mark_eV": -0.1}, "H 1s": {"electrons_per_atom": 0.7, "centre_eV": -4.57, "lower_mark_eV": -8.1, "upper_mark_eV": -1.8}, "Mo 4d": {"electrons_per_atom": 3.3, "centre_eV": -4.45, "lower_mark_eV": -6.1, "upper_mark_eV": -2.5}, "C 2p": {"electrons_per_atom": 2.8, "centre_eV": -4.62, "lower_mark_eV": -7.6, "upper_mark_eV": -2.8}, "O 2p": {"electrons_per_atom": 4.6, "centre_eV": -2.73, "lower_mark_eV": -6.2, "upper_mark_eV": -0.7}, "F 2p": {"electrons_per_atom": 5.5, "centre_eV": -3.75, "lower_mark_eV": -5.5, "upper_mark_eV": -2.2}}, "shares_within_0.3_eV_of_the_valence_band_top_percent": {"N 2p": 41, "O 2p": 31, "H 1s": 14, "C 2p": 12, "F 2p": 1, "the rest": 1}, "shares_within_0.3_eV_of_the_conduction_band_bottom_percent": {"Mo 4d": 59, "O 2p": 23, "F 2p": 10, "C 2p": 1, "H 1s": 1, "N 2p": 1, "the rest": 4}, "shares_of_the_highest_filled_state_percent": {"N 2p": 42, "O 2p": 31, "H 1s": 13, "C 2p": 10, "F 2p": 2, "the rest": 2}, "shares_of_the_lowest_empty_state_percent": {"Mo 4d": 62, "O 2p": 19, "F 2p": 11, "C 2p": 1, "H 1s": 1, "N 2p": 1, "the rest": 4}}, "ground_state": {"method": "r²SCAN+rVV10", "program": "our DFT code", "energy_above_hull_meV_per_atom": 162, "magnetic_order": "none"}, "notes_on_the_results": {"notes": ["The remaining notes are on the crystal's structure and ground state.", "Its volume ends 6% smaller than in the measured structure from which it began. The calculation leaves out thermal and zero-point expansion."]}, "run_times": {"this_property": ["Our DFT code, r²SCAN+rVV10 single point with density of states (58 atoms, 48 k-points, 405-point k-mesh for the density of states): 2.4 min on 16 vCPUs (Intel Xeon)."]}}